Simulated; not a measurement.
{"formula": "Sr6BiSb2I3", "space_group": "C2/m", "property": "electric field gradients and quadrupole couplings", "method": {"name": "r²SCAN+rVV10", "program": "dft", "known_error": "In our tests on 74 crystals, 83 quadrupole couplings of various elements lay typically 10% from the measured ones, and within 25% four times in five, though small ones can be far off."}, "notes": ["The gradients are for atoms at rest. Vzz is the tensor's principal value of largest size. A coupling is the size of eQVzz/h, for the isotope's tabulated quadrupole moment Q (Stone, IAEA, INDC(NDS)-0833, 2021, and for Bi arXiv:2503.19488). A site's number counts its element's sites in the structure's order. The gradients are calculated with harder PAW data than usual, which can change the gradients at elements other than Bi by about a tenth.", "Spin–orbit coupling is left out, which can move the gradients at and beside Bi, Sb and I. In our tests it moved some heavy elements' by next to nothing, and Bi's in Bi₂Se₃ by over half.", "The remaining notes are on the crystal's structure and ground state.", "Without spin–orbit coupling, the gap in r²SCAN+rVV10 of a compound of Pb, Bi or Po can be far wider than the real one, as it is in PbTe and Bi₂Te₃.", "With spin–orbit coupling a gap in r²SCAN+rVV10 is usually too narrow, so it needn't be nearer the real one than the gap without."], "structure": {"cell": {"a": 8.399, "b": 14.547, "c": 8.269, "beta": 109.78}, "sites": [["Sr", "4i", 0.2651, 0, 0.786], ["Sr", "8j", 0.2395, 0.1682, 0.2138], ["Bi", "2a", 0, 0, 0], ["Sb", "4g", 0, 0.3334, 0], ["I", "2d", 0, 0.5, 0.5], ["I", "4h", 0, 0.1668, 0.5]], "relaxed_in": "r²SCAN+rVV10", "starting_structure": "a calculated one from the Alexandria database"}, "values": {"sites": {"Sr1": {"Vzz_1e21_V_per_m2": 3.26, "asymmetry": 0.09, "isotope": "87Sr", "quadrupole_coupling_size_MHz": 24.0, "highest_NQR_line_MHz": 4.0}, "Sr2": {"Vzz_1e21_V_per_m2": 3.26, "asymmetry": 0.09, "isotope": "87Sr", "quadrupole_coupling_size_MHz": 24.1, "highest_NQR_line_MHz": 4.01}, "Bi": {"Vzz_1e21_V_per_m2": 13.7, "asymmetry": 0.0, "Vzz_axis": "at 59° to its shortest bond (to Sr)", "isotope": "209Bi", "quadrupole_coupling_size_MHz": 140, "highest_NQR_line_MHz": 23.3}, "Sb": {"Vzz_1e21_V_per_m2": 6.04, "asymmetry": 0.0, "isotope": "121Sb", "quadrupole_coupling_size_MHz": 79.3, "highest_NQR_line_MHz": 23.8}, "I1": {"Vzz_1e21_V_per_m2": -5.78, "asymmetry": 0.11, "isotope": "127I", "quadrupole_coupling_size_MHz": 96.2, "highest_NQR_line_MHz": 28.8}, "I2": {"Vzz_1e21_V_per_m2": -5.74, "asymmetry": 0.06, "isotope": "127I", "quadrupole_coupling_size_MHz": 95.5, "highest_NQR_line_MHz": 28.6}}}, "ground_state": {"method": "r²SCAN+rVV10", "program": "dft", "energy_above_hull_meV_per_atom": 11, "magnetic_order": "none"}, "notes_on_the_results": {"notes": ["By Löwdin's projections, Bi's p orbital along the axis of Vzz holds 1.38 electrons, and the two across it 1.36 each on average. These counts move charge from anions to cations, so they compare only between sites with like neighbours, and to about 0.03 electron. In our tests an imbalance of under 0.2 electron followed the gradient poorly."]}, "run_times": {"this_property": ["r²SCAN+rVV10 single point with electric field gradients (12 atoms, 100 k-points, 800 eV cutoff): 38 s on 16 vCPUs (Intel Xeon).", "r²SCAN+rVV10 single point (12 atoms, 100 k-points): 23 s on 16 vCPUs (Intel Xeon).", "Together these used 16 vCPU-minutes."]}}